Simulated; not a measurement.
{"formula": "Rh2CuGe", "space_group": "P4/mmm", "property": "Bader charges", "method": {"name": "r²SCAN, with Bader's analysis of the density", "program": "our DFT code", "known_error": "In our tests on over 100 crystals, our DFT code's and VASP's mean charges of an element differed by 0.01 e in the median, and by about 0.3 e at most, in perchlorates, where our DFT code's match a calculation with all the electrons."}, "notes": ["A Bader charge is not an oxidation state: in a salt it's usually smaller, and in an alloy it also counts how the atoms share the space.", "Our own script averages the atoms' charges, and gives any maximum of the density on a bond between two like atoms of a non-metal or metalloid to those atoms.", "Electrons between the atoms, as in an electride, count as an atom's unless the density has a maximum there."], "values": {"mean_charges_e": {"Rh": -0.37, "Cu": 0.26, "Ge": 0.48}, "mean_basin_volumes_Å3": {"Rh": 15.2, "Cu": 10.2, "Ge": 12.0}}, "structure": {"cell": {"a": 4.211, "c": 2.963}, "sites": [["Rh", "2e", 0, 0.5, 0.5], ["Cu", "1a", 0, 0, 0], ["Ge", "1c", 0.5, 0.5, 0]], "relaxed_in": "r²SCAN", "starting_structure": "a calculated one from the Open Quantum Materials Database"}, "ground_state": {"method": "r²SCAN", "program": "our DFT code", "energy_above_hull_meV_per_atom": 90, "magnetic_order": "none"}, "notes_on_the_results": {"notes": ["The remaining notes are on the crystal's structure and ground state.", "The crystal lies 90 meV per atom above another structure of this formula, one from the Materials Project in space group Fm-3m."]}, "run_times": {"this_property": ["Our DFT code, r²SCAN single point with Bader charges (4 atoms, 3,872 k-points): 17 s on 4 vCPUs (Intel Xeon)."]}}